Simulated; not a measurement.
{"material": "CuPd(110) on Sc₂O₃(110) (bixbyite structure)", "family": "metal films on oxides and halides", "design": {"metal": "CuPd(110)", "substrate": "Sc2O3(110)"}, "interface": "CuPd(110) on Sc₂O₃(110) (bixbyite structure)", "metal_structure": "caesium chloride", "model": "A clean film on a clean face, at 0 K. It is strained to a common cell with at least six of its atoms to a layer, and never to a smaller one or a multiple of that, even where the two lattices match, so it usually meets the face at many different sites. The work of adhesion is the work to part them, or twice the metal's surface energy if that is less. The contact angle follows from it by the Young–Dupré equation.", "method": "r²SCAN+rVV10 with PAW at 450 eV, in the DFT code. The learned potential PET-MAD searched for the face's reconstruction and the film's placing, and DFT relaxed the lowest that it found, with the ceramic's lower half held and the film's outer layers rigid. There is no dipole correction. Each material's crystal and surface energy, and an insulator's band edges, were calculated once beforehand, and aren't among this design's timed runs.", "check_against_measurements": {"summary": "The work of adhesion was compared with published wetting, mostly read at second hand (Harding 1970, Ogino 1973, Li 1992, Gladkikh 2015, and others). Nearly all is of liquid drops, whose works were divided by 0.78, the median ratio of the liquids' measured tensions to the calculated surface energies. On 46 pairs, changes were 0.73 J/m² off, against 0.84 for predicting none, but changes of substrate alone were no better than predicting none, and Fe, Co and Ni on silica came out about 1 J/m² too low. So the least change is supported only for a change of metal. A single contact angle, fitted to all pairs, does better, at 0.60. Pairs that reacted in the laboratory were left out, though some are allowed here, such as Ti on MgO. The angle was not scored, and the height and the barrier are unchecked. Three pairs that were found later, on Y₂O₃ and BaTiO₃, were missed by 0.4 to 0.6 J/m², and leave those figures nearly as they are. Only 16 of the listed crystals were compared, so the rest are unchecked, as are films of Sb, Bi and compounds.", "properties": {"work of adhesion": {"bar": "missed, with an error in a change of 0.73 J/m² where at most 0.45 was allowed, and 73% of signs right where 80% were needed", "least_change_taken_as_resolved": "0.8 J/m²"}}, "failed": {"a work of adhesion's change between two substrates": "an error in a change of 0.68 J/m², against a bar of 0.45 and 0.60 for predicting no change"}}, "known_limit": "The work to part is the strained film's, while the metal's surface energy is the unstrained one. The contact angle, the cap on the work of adhesion and any interface energy therefore mix the two, and may be biased where the strain changes the film's area by over 5%, as it does in this cell. The size of that bias wasn't calculated.", "warnings": ["The film is perfectly ordered, and none of its elements is let gather at a face. Its contact angle is only formal."], "work_of_adhesion_J_per_m2": 1.24, "work_to_part_J_per_m2": 1.24, "work_to_part_before_sides_relax_J_per_m2": 1.69, "work_to_part_by_PET_MAD_J_per_m2": 0.88, "given_back_as_sides_relax_J_per_m2": {"film": 0.29, "ceramic": 0.16}, "contact_angle_degrees": 111, "metal_surface_energy_J_per_m2": 1.95, "ceramic_surface_energy_mean_of_both_faces_J_per_m2": 1.65, "first_layer_above_highest_ceramic_atom_angstrom": 2.04, "first_layer_to_nearest_ceramic_atom": {"Cu–Sc": {"least_angstrom": 2.72, "mean_angstrom": 2.84, "film_atoms": 6, "film_atoms_near_the_least": 5, "near_means_within_angstrom": 0.35}, "Cu–O": {"least_angstrom": 1.99, "mean_angstrom": 2.42, "film_atoms": 6, "film_atoms_near_the_least": 4, "near_means_within_angstrom": 0.35}, "Pd–Sc": {"least_angstrom": 2.72, "mean_angstrom": 3.14, "film_atoms": 6, "film_atoms_near_the_least": 3, "near_means_within_angstrom": 0.35}, "Pd–O": {"least_angstrom": 2.25, "mean_angstrom": 2.95, "film_atoms": 6, "film_atoms_near_the_least": 1, "near_means_within_angstrom": 0.35}}, "in_the_top_angstrom_of_a_cell_of_the_bare_face": "6 O and 4 Sc", "area_angstrom2": 68.1, "film_principal_strains": [-0.0449, -0.0449], "angle_as_laid_between_film_shortest_in_plane_bond_and_face_shortest_repeat_degrees": 15.8, "k_mesh": [3, 3, 1], "electron_barrier_with_HSE06_edges_eV": 2.59, "ceramic_HSE06_gap_on_its_mesh_eV": 5.7, "barrier_range_over_the_middle_atoms_eV": 0.28, "barrier_definition": "The bulk's HSE06 conduction edge, lined up on the electrostatic potential at the slab's middle atoms, less the slab's r²SCAN+rVV10 Fermi level. The range is the span of those atoms' line-ups. That span is between single sites of a thin, relaxed slab, and isn't the mean's error. In 173 test designs the innermost atoms alone moved the mean by at most about 0.25 eV.", "bulk_HSE06_and_r2SCAN_edges_seconds_on_16_CPUs": 738, "crystals": ["CuPd is indexed in Pm-3m, with a = 2.966 Å, as DFT relaxed it. It started from the Crystallography Open Database's entry 9008813, which PET-MAD relaxed first."], "structure_relaxed_by_PET_MAD": {"cell_angstrom": [[-2.833, 8.012, 0.0], [-8.498, 0.0, 0.0], [0.0, 0.0, 32.247]], "elements": ["Sc", "O", "O", "O", "Sc", "Sc", "O", "O", "O", "Sc", "O", "Sc", "O", "O", "Sc", "Sc", "O", "O", "Sc", "O", "Sc", "O", "O", "O", "Sc", "Sc", "O", "O", "O", "Sc", "O", "Sc", "O", "O", "Sc", "Sc", "O", "O", "Sc", "O", "Sc", "O", "O", "O", "Sc", "Sc", "O", "O", "O", "Sc", "O", "Sc", "O", "O", "Sc", "Sc", "O", "O", "Sc", "O", "Sc", "O", "O", "O", "Sc", "Sc", "O", "O", "O", "Sc", "O", "Sc", "O", "O", "Sc", "Sc", "O", "O", "Sc", "O", "Pd", "Pd", "Pd", "Pd", "Pd", "Pd", "Cu", "Cu", "Cu", "Cu", "Cu", "Cu", "Pd", "Pd", "Pd", "Pd", "Pd", "Pd", "Cu", "Cu", "Cu", "Cu", "Cu", "Cu", "Pd", "Pd", "Pd", "Pd", "Pd", "Pd", "Cu", "Cu", "Cu", "Cu", "Cu", "Cu", "Pd", "Pd", "Pd", "Pd", "Pd", "Pd", "Cu", "Cu", "Cu", "Cu", "Cu", "Cu"], "positions_angstrom": [[-7.443, 5.086, 5.617], [-3.142, 1.201, 5.5], [-3.72, 6.732, 5.508], [-8.065, 7.026, 5.58], [-4.467, 2.662, 5.794], [-10.151, 6.725, 5.796], [-7.642, 0.672, 5.874], [-9.337, 4.728, 5.83], [-6.386, 3.327, 5.669], [-1.221, 0.722, 5.96], [-3.653, 3.979, 7.0], [-6.903, 7.855, 7.01], [-6.36, 5.746, 7.156], [-9.188, 2.316, 7.304], [-4.261, 5.977, 7.326], [-7.137, 2.012, 7.245], [-5.024, 1.665, 7.42], [-2.196, 6.198, 7.683], [-1.625, 4.112, 7.621], [-4.843, 7.965, 7.674], [-4.477, 3.147, 8.888], [-7.681, 0.73, 8.933], [-7.677, 7.304, 8.915], [-6.605, 3.238, 8.996], [-6.884, 5.288, 9.134], [-1.202, 1.279, 9.107], [-8.908, 4.862, 9.195], [-4.722, 5.174, 9.267], [-2.437, 3.002, 9.269], [-9.705, 6.878, 9.362], [-2.162, 0.096, 10.507], [-6.889, 1.864, 10.559], [-4.737, 2.042, 10.587], [-2.42, 5.863, 10.77], [-7.082, 8.01, 10.808], [-1.422, 4.009, 10.836], [-8.91, 2.149, 10.91], [-6.601, 5.97, 11.083], [-4.452, 6.153, 11.085], [-9.168, 7.912, 11.157], [-1.622, 1.148, 12.321], [-8.918, 4.994, 12.426], [-6.598, 2.811, 12.414], [-2.425, 3.139, 12.492], [-10.114, 6.722, 12.572], [-4.456, 2.717, 12.579], [-4.742, 4.776, 12.672], [-3.654, 0.724, 12.735], [-3.65, 7.286, 12.74], [-6.888, 4.867, 12.833], [-9.298, 7.996, 14.002], [-9.717, 3.859, 14.069], [-0.692, 1.78, 14.073], [-6.348, 6.34, 14.265], [-7.09, 1.999, 14.273], [-4.26, 6.01, 14.294], [-2.171, 5.672, 14.401], [-4.992, 2.232, 14.585], [-4.461, 0.151, 14.542], [-7.678, 4.004, 14.631], [-10.143, 7.13, 15.823], [-4.865, 4.734, 15.92], [-2.02, 3.273, 15.934], [-3.773, 7.242, 15.929], [-1.233, 1.263, 16.064], [-6.891, 5.286, 16.096], [-3.288, 0.863, 16.213], [-7.568, 1.178, 16.158], [-8.1, 7.022, 16.26], [-4.064, 2.869, 16.374], [-7.851, 4.078, 17.408], [-4.05, 5.84, 17.493], [-10.443, 6.078, 17.593], [-5.273, 1.871, 17.77], [-1.418, 4.026, 17.768], [-7.151, 7.995, 17.734], [-6.005, 6.303, 17.873], [-0.889, 1.911, 18.017], [-7.302, 2.231, 17.848], [-3.467, 3.962, 18.097], [-16.009, 15.156, 20.299], [-14.101, 9.89, 20.4], [-17.859, 8.613, 20.324], [-15.043, 12.596, 20.236], [-18.841, 11.214, 20.42], [-19.792, 13.928, 20.421], [-11.793, 9.167, 19.795], [-12.695, 11.922, 20.507], [-16.44, 10.572, 19.713], [-13.553, 14.655, 19.542], [-17.512, 13.222, 19.592], [-15.518, 7.896, 20.436], [-11.268, 7.888, 22.067], [-12.229, 10.46, 22.482], [-15.944, 9.36, 22.44], [-13.133, 13.371, 22.482], [-16.928, 11.915, 22.174], [-17.893, 14.473, 22.452], [-13.644, 8.461, 22.495], [-14.53, 11.362, 22.485], [-18.339, 9.882, 22.547], [-15.506, 13.897, 22.488], [-19.335, 12.5, 22.543], [-20.198, 15.364, 22.522], [-15.996, 15.245, 24.65], [-14.107, 9.904, 24.65], [-17.884, 8.568, 24.65], [-15.051, 12.574, 24.65], [-18.828, 11.239, 24.65], [-19.773, 13.91, 24.65], [-11.746, 9.236, 24.65], [-12.691, 11.907, 24.65], [-16.468, 10.571, 24.65], [-13.635, 14.577, 24.65], [-17.412, 13.242, 24.65], [-15.524, 7.9, 24.65], [-11.274, 7.9, 26.747], [-12.219, 10.571, 26.747], [-15.996, 9.236, 26.747], [-13.163, 13.242, 26.747], [-16.94, 11.907, 26.747], [-17.884, 14.577, 26.747], [-13.635, 8.568, 26.747], [-14.579, 11.239, 26.747], [-18.356, 9.904, 26.747], [-15.524, 13.91, 26.747], [-19.301, 12.574, 26.747], [-20.245, 15.245, 26.747]]}, "structure_relaxed_by_DFT": {"cell_angstrom": [[-2.833, 8.012, 0.0], [-8.498, 0.0, 0.0], [0.0, 0.0, 32.247]], "elements": ["Sc", "O", "O", "O", "Sc", "Sc", "O", "O", "O", "Sc", "O", "Sc", "O", "O", "Sc", "Sc", "O", "O", "Sc", "O", "Sc", "O", "O", "O", "Sc", "Sc", "O", "O", "O", "Sc", "O", "Sc", "O", "O", "Sc", "Sc", "O", "O", "Sc", "O", "Sc", "O", "O", "O", "Sc", "Sc", "O", "O", "O", "Sc", "O", "Sc", "O", "O", "Sc", "Sc", "O", "O", "Sc", "O", "Sc", "O", "O", "O", "Sc", "Sc", "O", "O", "O", "Sc", "O", "Sc", "O", "O", "Sc", "Sc", "O", "O", "Sc", "O", "Pd", "Pd", "Pd", "Pd", "Pd", "Pd", "Cu", "Cu", "Cu", "Cu", "Cu", "Cu", "Pd", "Pd", "Pd", "Pd", "Pd", "Pd", "Cu", "Cu", "Cu", "Cu", "Cu", "Cu", "Pd", "Pd", "Pd", "Pd", "Pd", "Pd", "Cu", "Cu", "Cu", "Cu", "Cu", "Cu", "Pd", "Pd", "Pd", "Pd", "Pd", "Pd", "Cu", "Cu", "Cu", "Cu", "Cu", "Cu"], "positions_angstrom": [[-7.443, 5.086, 5.617], [-3.142, 1.201, 5.5], [-3.72, 6.732, 5.508], [-8.065, 7.026, 5.58], [-4.467, 2.662, 5.794], [-10.151, 6.725, 5.796], [-7.642, 0.672, 5.874], [-9.337, 4.728, 5.83], [-6.386, 3.327, 5.669], [-1.221, 0.722, 5.96], [-3.653, 3.979, 7.0], [-6.903, 7.855, 7.01], [-6.36, 5.746, 7.156], [-9.188, 2.316, 7.304], [-4.261, 5.977, 7.326], [-7.137, 2.012, 7.245], [-5.024, 1.665, 7.42], [-2.196, 6.198, 7.683], [-1.625, 4.112, 7.621], [-4.843, 7.965, 7.674], [-4.477, 3.147, 8.888], [-7.681, 0.73, 8.933], [-7.677, 7.304, 8.915], [-6.605, 3.238, 8.996], [-6.884, 5.288, 9.134], [-1.202, 1.279, 9.107], [-8.908, 4.862, 9.195], [-4.722, 5.174, 9.267], [-2.437, 3.002, 9.269], [-9.705, 6.878, 9.362], [-2.162, 0.096, 10.507], [-6.889, 1.864, 10.559], [-4.737, 2.042, 10.587], [-2.42, 5.863, 10.77], [-7.082, 8.01, 10.808], [-1.422, 4.009, 10.836], [-8.91, 2.149, 10.91], [-6.601, 5.97, 11.083], [-4.452, 6.153, 11.085], [-9.168, 7.912, 11.157], [-1.628, 1.149, 12.318], [-8.918, 4.998, 12.416], [-6.604, 2.815, 12.404], [-2.431, 3.144, 12.483], [-10.12, 6.721, 12.571], [-4.46, 2.718, 12.576], [-4.741, 4.776, 12.669], [-3.658, 0.723, 12.73], [-3.656, 7.288, 12.738], [-6.888, 4.87, 12.832], [-9.31, 8.001, 13.992], [-9.718, 3.86, 14.064], [-0.69, 1.779, 14.056], [-6.356, 6.348, 14.256], [-7.096, 2.003, 14.266], [-4.268, 6.015, 14.293], [-2.178, 5.673, 14.393], [-5.004, 2.234, 14.569], [-4.473, 0.156, 14.544], [-7.68, 4.005, 14.618], [-10.158, 7.141, 15.816], [-4.875, 4.738, 15.899], [-2.027, 3.276, 15.904], [-3.789, 7.246, 15.922], [-1.239, 1.272, 16.058], [-6.905, 5.303, 16.093], [-3.29, 0.861, 16.199], [-7.584, 1.185, 16.144], [-8.115, 7.039, 16.249], [-4.064, 2.874, 16.352], [-7.884, 4.074, 17.35], [-4.076, 5.837, 17.477], [-10.452, 6.07, 17.563], [-5.293, 1.875, 17.718], [-1.427, 4.033, 17.756], [-7.159, 8.011, 17.722], [-6.03, 6.29, 17.848], [-0.908, 1.922, 17.994], [-7.324, 2.24, 17.829], [-3.48, 3.952, 18.052], [-16.0, 15.192, 20.218], [-14.155, 9.884, 20.333], [-17.817, 8.669, 20.239], [-14.986, 12.647, 20.184], [-18.836, 11.24, 20.355], [-19.852, 13.916, 20.33], [-11.807, 9.226, 19.799], [-12.693, 11.864, 20.49], [-16.443, 10.675, 19.63], [-13.57, 14.761, 19.46], [-17.5, 13.281, 19.662], [-15.52, 7.85, 20.429], [-11.239, 7.881, 21.981], [-12.22, 10.445, 22.444], [-15.927, 9.332, 22.418], [-13.121, 13.346, 22.446], [-16.906, 11.903, 22.094], [-17.889, 14.462, 22.418], [-13.623, 8.448, 22.418], [-14.527, 11.343, 22.419], [-18.326, 9.882, 22.478], [-15.494, 13.902, 22.411], [-19.318, 12.492, 22.474], [-20.194, 15.346, 22.431], [-15.982, 15.232, 24.584], [-14.094, 9.891, 24.584], [-17.871, 8.556, 24.584], [-15.038, 12.562, 24.584], [-18.815, 11.226, 24.584], [-19.759, 13.897, 24.584], [-11.733, 9.223, 24.584], [-12.677, 11.894, 24.584], [-16.454, 10.558, 24.584], [-13.622, 14.565, 24.584], [-17.398, 13.229, 24.584], [-15.51, 7.888, 24.584], [-11.261, 7.888, 26.681], [-12.205, 10.559, 26.681], [-15.982, 9.223, 26.681], [-13.149, 13.229, 26.681], [-16.926, 11.894, 26.681], [-17.871, 14.565, 26.681], [-13.621, 8.556, 26.681], [-14.566, 11.226, 26.681], [-18.343, 9.891, 26.681], [-15.51, 13.897, 26.681], [-19.287, 12.562, 26.681], [-20.231, 15.232, 26.681]]}, "run_times": ["search of a film's placings with PET-MAD (128 atoms): 109 s on 16 vCPUs (Intel Xeon).", "r²SCAN+rVV10 relaxation of a slab, 5 runs (48 to 128 atoms): 29 to 461 s each on 16 vCPUs (AMD EPYC).", "r²SCAN+rVV10 levels of a slab (128 atoms): 92 s on 16 vCPUs (AMD EPYC)."]}